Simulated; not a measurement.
{"material": "amorphous SiO₂/largely crystalline HfO₂ with an oxide layer of 75% Ba and 25% Dy", "family": "dipole layers between amorphous silica and largely crystalline hafnia", "design": {"dopant": "Ba", "codopant": "Dy", "share": 25}, "added_cations_1e14_per_cm2": {"Ba": 5.44, "Dy": 1.81}, "method": "Learned potentials made this structure. NEP89 quenched the two films, and PET-MAD relaxed them, and then, with every mass set to 25 u, melted the middle of the stack at 5000 K, held it at 3200 K for 4.5 ps, cooled it to 1400 K in 9 ps and then to 100 K, and relaxed it. r²SCAN in our DFT code at 500 eV (PAW, Γ point, dipole correction) then relaxed it for up to 12 steps, towards 0.12 eV/Å. Atoms tagged 0 stayed where the potentials put them, and those tagged 2 moved as one body. The undoped stacks' and crystalline oxides' values were calculated beforehand in our DFT code, with the same PAW files. A threshold shift is the vacuum step of a blank, which is the same stack with a layer of HfO₂, less this stack's. The learned potential is poor for open 4f shells, so it melted Y in place of Dy, and only the DFT relaxation tells the two apart. There Dy is trivalent, with its 4f electrons held in the core, so their levels are left out of the gap.", "check_against_measurements": "This method missed its check: for six elements, differences between mean shifts were 0.32 V off, where 0.25 was allowed and predicting no change gives 0.44. That supports a large change's direction, and not its size. The other quantities are unchecked. No measured shift was compared for Ba. Measured with Dy alone, in other stacks: about −0.25 V from a 1 nm cap, of which an unknown share reached the interface (Van Elshocht et al., Journal of Vacuum Science and Technology B 27, 209, 2009).", "limits": "There is no silicon channel, gate metal or fixed charge, and the layer was put at the interface by hand. The potentials have no explicit long-range electrostatics. PET-MAD's energies favour large dipoles more than r²SCAN's do, so it probably exaggerates differences between layers. The slab's free faces can set its gap. The melt's height is fixed by an assumed volume for each oxide, which the added thickness mostly repeats.", "note": "This is one small glass. Its step scatters from glass to glass by 0.6 to 1.2 V, depending on the layer, so only the mean of many is a prediction. A state's shares are as our DFT code divides it among the atoms, and another division would give other shares.", "caution": "Some of these results are doubtful; see the notes after them.", "zero_of_the_shifts": "The blank only adds HfO₂ to HfO₂, which should shift nothing, yet its vacuum step lies 0.26 ± 0.05 V from that of the stack with no layer, for an unknown cause. So the zero of these shifts is unsure by about that much, and those from the blank were mostly more negative than the measured ones.", "threshold_shift_of_all_cells_V": {"mean": -1.202, "standard_error": 0.08, "cells": 128, "mean_from_the_stack_with_no_layer": -0.937}, "r2SCAN": {"vacuum_step_hafnia_less_silica_eV": -0.085, "slab_gap_eV": 4.451, "highest_filled_state_shares": {"O": 0.94, "Si": 0.0, "Hf": 0.05, "Ba": 0.01, "Dy": 0.0}, "lowest_empty_state_shares": {"O": 0.71, "Si": 0.16, "Hf": 0.03, "Ba": 0.1, "Dy": 0.01}, "threshold_shift_V": -1.692, "largest_force_left_eV_per_angstrom": 0.094, "dopants": {"Ba": {"effective_coordination_number": 4.94, "oxygen_bond_angstrom": 2.674, "share_of_its_oxygens_on_Si": 0.67, "share_of_its_oxygens_on_Hf": 0.42}, "Dy": {"effective_coordination_number": 5.07, "oxygen_bond_angstrom": 2.217, "share_of_its_oxygens_on_Si": 0.45, "share_of_its_oxygens_on_Hf": 0.55}}, "Si_O_Si_bridges": 40, "oxygens_on_one_Si": 16, "O_O_bonds": 0}, "structure_from_the_learned_potentials": {"cell_angstrom": [10.5, 10.5, 30.0], "elements": "O O Si O Si Si Si O O O O Si O O O O O O O Si O Si O Si O Si Si O O Si O Si O O O O O Si O O Si O Si Si O O Si O O O O Si Si O O O Si O Si O O O O O O O O Si O Si Si O O O O O Hf O O Hf Hf Hf O O Hf O O O O O Hf O O Hf Hf Hf Hf O O O O O Hf O Hf O O O Hf O O O O O O O Hf Hf Hf Hf Hf O Hf Hf O O O O O O Hf O O Hf O O O Hf O O Hf O O O O O Ba O O Ba Dy Ba O Ba Dy O Ba O O O Ba", "tags": "10101110010010010110101010010010010000111011101000000100111001110110001011212111111121122221121212111121122121122222111111212111111121111221111111111111111111111", "positions_angstrom": [[3.595, 1.295, 10.082], [4.858, 1.587, 7.722], [4.811, 6.658, 9.615], [4.294, 5.002, 6.8], [9.935, 1.21, 11.083], [2.573, 1.001, 11.406], [0.261, 9.753, 17.5], [9.667, 4.363, 6.204], [8.791, 8.791, 8.348], [1.043, 1.04, 10.874], [9.619, 6.216, 7.868], [8.195, 3.984, 6.825], [3.788, 5.568, 10.232], [8.882, 0.385, 5.253], [7.023, 5.058, 6.469], [9.606, 2.714, 10.58], [2.601, 3.229, 5.988], [2.484, 7.49, 11.422], [6.981, 3.155, 10.622], [2.325, 1.642, 6.089], [2.988, 9.99, 11.764], [7.65, 1.052, 6.099], [0.001, 0.757, 17.015], [9.894, 7.629, 8.604], [1.588, 8.639, 13.665], [5.708, 5.776, 7.057], [1.197, 8.036, 6.328], [3.178, 5.212, 12.668], [0.794, 8.129, 7.926], [0.125, 5.529, 6.774], [5.491, 7.48, 10.845], [8.999, 10.402, 8.353], [2.305, 1.253, 7.692], [1.954, 2.262, 15.616], [0.942, 1.291, 5.346], [7.701, 0.554, 7.651], [5.988, 5.991, 8.644], [3.509, 1.893, 8.599], [6.435, 9.59, 12.218], [9.736, 6.307, 12.696], [2.6, 5.873, 11.35], [0.524, 9.231, 5.476], [5.734, 8.176, 12.363], [2.738, 8.604, 12.582], [9.209, 5.726, 15.312], [8.339, 3.732, 8.422], [9.541, 5.011, 13.814], [3.242, 3.494, 8.608], [4.696, 9.592, 7.165], [5.389, 7.23, 6.395], [7.774, 2.646, 6.046], [4.857, 0.524, 6.464], [4.173, 8.086, 7.073], [8.848, 5.142, 10.56], [3.883, 7.493, 8.566], [3.593, 0.827, 5.48], [8.387, 3.662, 10.062], [0.523, 4.435, 13.968], [10.085, 6.025, 11.102], [1.544, 5.079, 7.434], [6.196, 0.616, 5.565], [0.398, 4.721, 17.132], [2.964, 2.005, 12.56], [10.019, 7.408, 10.215], [0.556, 6.672, 5.707], [9.113, 0.335, 9.89], [1.078, 5.381, 10.934], [10.387, 0.167, 5.833], [2.803, 8.039, 6.212], [2.924, 4.26, 7.203], [9.364, 4.698, 16.611], [10.269, 0.291, 7.443], [5.066, 2.809, 21.242], [8.483, 1.008, 21.938], [6.113, 4.546, 22.923], [7.601, 9.727, 20.297], [1.839, 6.292, 23.9], [5.052, 6.316, 21.464], [2.126, 2.78, 18.481], [1.531, 6.311, 20.09], [6.65, 6.044, 18.302], [8.776, 1.103, 19.783], [4.537, 2.363, 17.288], [8.497, 7.945, 21.922], [9.524, 1.044, 23.678], [7.713, 2.81, 20.338], [0.419, 0.934, 20.616], [6.112, 1.045, 22.931], [8.31, 2.793, 24.025], [3.168, 8.044, 23.862], [7.001, 6.298, 22.305], [7.693, 0.778, 18.155], [2.293, 6.706, 18.332], [1.839, 9.789, 23.904], [4.114, 8.055, 22.027], [7.002, 2.795, 22.306], [1.376, 2.702, 20.341], [8.308, 6.288, 24.02], [7.512, 6.109, 20.233], [10.032, 6.304, 19.436], [3.57, 8.306, 16.148], [3.142, 8.265, 20.215], [9.526, 4.544, 23.665], [9.957, 9.65, 18.977], [4.151, 2.892, 19.138], [3.164, 1.042, 23.851], [0.087, 2.786, 22.962], [1.816, 9.677, 18.187], [7.002, 9.796, 22.308], [8.542, 4.571, 21.937], [2.582, 6.287, 22.0], [8.307, 9.79, 24.031], [0.086, 6.291, 22.964], [0.086, 9.79, 22.973], [6.111, 8.046, 22.932], [0.799, 4.539, 24.738], [4.07, 4.597, 22.007], [4.098, 1.029, 22.03], [6.664, 9.591, 17.982], [9.118, 4.492, 19.927], [5.122, 4.017, 16.26], [3.177, 1.249, 20.183], [9.524, 8.044, 23.674], [9.016, 7.992, 19.91], [3.166, 4.546, 23.85], [5.378, 7.532, 18.04], [8.368, 4.914, 17.896], [2.579, 9.891, 22.055], [4.749, 10.048, 18.214], [0.556, 4.502, 20.696], [3.574, 8.351, 18.159], [5.056, 9.804, 21.515], [0.798, 1.044, 24.747], [0.69, 2.633, 17.027], [7.866, 7.878, 18.26], [6.309, 5.708, 16.259], [9.997, 2.752, 19.12], [1.838, 2.791, 23.898], [0.797, 8.038, 24.745], [0.584, 8.107, 20.699], [1.525, 9.786, 20.265], [3.145, 4.396, 20.165], [6.534, 9.391, 15.994], [2.59, 2.793, 22.091], [3.582, 4.854, 15.482], [5.41, 4.455, 18.486], [7.962, 1.727, 14.625], [6.485, 7.153, 13.365], [4.266, 8.302, 13.197], [9.534, 8.817, 13.859], [5.494, 7.576, 15.407], [6.311, 0.689, 10.384], [5.701, 2.967, 14.709], [3.815, 0.46, 15.735], [2.453, 3.596, 13.97], [9.277, 3.141, 16.164], [1.574, 6.655, 15.758], [9.378, 0.706, 12.483], [10.462, 8.686, 16.379], [8.369, 4.037, 13.396], [5.994, 4.609, 12.583]]}, "structure_after_r2SCAN": {"cell_angstrom": [10.5, 10.5, 30.0], "elements": "O O Si O Si Si Si O O O O Si O O O O O O O Si O Si O Si O Si Si O O Si O Si O O O O O Si O O Si O Si Si O O Si O O O O Si Si O O O Si O Si O O O O O O O O Si O Si Si O O O O O Hf O O Hf Hf Hf O O Hf O O O O O Hf O O Hf Hf Hf Hf O O O O O Hf O Hf O O O Hf O O O O O O O Hf Hf Hf Hf Hf O Hf Hf O O O O O O Hf O O Hf O O O Hf O O Hf O O O O O Ba O O Ba Dy Ba O Ba Dy O Ba O O O Ba", "tags": "10101110010010010110101010010010010000111011101000000100111001110110001011212111111121122221121212111121122121122222111111212111111121111221111111111111111111111", "positions_angstrom": [[3.6, 1.293, 10.067], [4.858, 1.587, 7.722], [4.815, 6.651, 9.602], [4.294, 5.002, 6.8], [9.952, 1.204, 11.068], [2.583, 0.959, 11.378], [0.244, 9.8, 17.308], [9.667, 4.363, 6.204], [8.791, 8.791, 8.348], [1.052, 0.967, 10.852], [9.619, 6.216, 7.868], [8.195, 3.984, 6.825], [3.811, 5.532, 10.181], [8.882, 0.385, 5.253], [7.023, 5.058, 6.469], [9.683, 2.713, 10.536], [2.601, 3.229, 5.988], [2.522, 7.478, 11.302], [7.043, 3.112, 10.63], [2.325, 1.642, 6.089], [3.05, 9.957, 11.685], [7.65, 1.052, 6.099], [-0.058, 0.79, 16.803], [9.894, 7.629, 8.604], [1.556, 8.604, 13.508], [5.708, 5.776, 7.057], [1.197, 8.036, 6.328], [3.188, 5.232, 12.609], [0.794, 8.129, 7.926], [0.125, 5.529, 6.774], [5.513, 7.483, 10.802], [8.999, 10.402, 8.353], [2.305, 1.253, 7.692], [1.976, 2.251, 15.497], [0.942, 1.291, 5.346], [7.701, 0.554, 7.651], [5.988, 5.991, 8.644], [3.509, 1.893, 8.599], [6.437, 9.601, 12.169], [9.762, 6.305, 12.632], [2.614, 5.86, 11.279], [0.524, 9.231, 5.476], [5.752, 8.18, 12.311], [2.751, 8.572, 12.484], [9.213, 5.757, 15.182], [8.339, 3.732, 8.422], [9.551, 4.996, 13.718], [3.242, 3.494, 8.608], [4.696, 9.592, 7.165], [5.389, 7.23, 6.395], [7.774, 2.646, 6.046], [4.857, 0.524, 6.464], [4.173, 8.086, 7.073], [8.877, 5.136, 10.512], [3.883, 7.493, 8.566], [3.593, 0.827, 5.48], [8.434, 3.64, 10.056], [0.534, 4.426, 13.868], [10.112, 6.015, 11.055], [1.544, 5.079, 7.434], [6.196, 0.616, 5.565], [0.4, 4.745, 16.99], [2.983, 1.954, 12.532], [10.032, 7.418, 10.206], [0.556, 6.672, 5.707], [9.11, 0.34, 9.882], [1.098, 5.367, 10.851], [10.387, 0.167, 5.833], [2.803, 8.039, 6.212], [2.924, 4.26, 7.203], [9.368, 4.731, 16.476], [10.269, 0.291, 7.443], [5.046, 2.86, 21.029], [8.45, 1.045, 21.724], [6.084, 4.598, 22.713], [7.565, 9.775, 20.062], [1.809, 6.345, 23.69], [5.03, 6.372, 21.244], [2.111, 2.815, 18.295], [1.517, 6.35, 19.886], [6.633, 6.082, 18.116], [8.75, 1.151, 19.577], [4.567, 2.38, 17.134], [8.465, 8.01, 21.71], [9.494, 1.096, 23.468], [7.693, 2.855, 20.132], [0.392, 0.965, 20.421], [6.083, 1.098, 22.72], [8.28, 2.846, 23.815], [3.139, 8.096, 23.652], [6.972, 6.351, 22.095], [7.679, 0.837, 17.93], [2.271, 6.768, 18.133], [1.81, 9.842, 23.694], [4.09, 8.11, 21.829], [6.973, 2.847, 22.096], [1.353, 2.736, 20.157], [8.278, 6.34, 23.81], [7.502, 6.167, 20.035], [10.024, 6.347, 19.238], [3.54, 8.381, 15.952], [3.133, 8.324, 20.005], [9.496, 4.596, 23.455], [9.928, 9.687, 18.767], [4.125, 2.939, 18.96], [3.135, 1.094, 23.641], [0.058, 2.838, 22.752], [1.798, 9.74, 17.981], [6.973, 9.848, 22.098], [8.507, 4.62, 21.731], [2.563, 6.342, 21.794], [8.278, 9.842, 23.821], [0.057, 6.344, 22.754], [0.057, 9.842, 22.763], [6.082, 8.098, 22.722], [0.77, 4.591, 24.528], [4.043, 4.656, 21.806], [4.073, 1.078, 21.835], [6.668, 9.636, 17.815], [9.114, 4.534, 19.74], [5.135, 4.037, 16.118], [3.146, 1.291, 19.992], [9.495, 8.096, 23.464], [9.005, 8.023, 19.707], [3.137, 4.598, 23.64], [5.345, 7.55, 17.769], [8.355, 4.949, 17.738], [2.565, 9.934, 21.855], [4.754, 10.084, 18.031], [0.535, 4.542, 20.509], [3.555, 8.413, 17.959], [5.036, 9.858, 21.306], [0.769, 1.096, 24.537], [0.682, 2.651, 16.866], [7.842, 7.906, 18.055], [6.333, 5.712, 16.077], [9.985, 2.785, 18.93], [1.808, 2.843, 23.688], [0.768, 8.091, 24.535], [0.563, 8.156, 20.501], [1.513, 9.829, 20.073], [3.112, 4.46, 19.961], [6.538, 9.449, 15.813], [2.573, 2.847, 21.889], [3.584, 4.862, 15.368], [5.379, 4.512, 18.311], [7.94, 1.679, 14.599], [6.536, 7.175, 13.296], [4.273, 8.261, 13.118], [9.445, 8.793, 13.79], [5.478, 7.606, 15.31], [6.305, 0.699, 10.371], [5.67, 2.96, 14.557], [3.897, 0.506, 15.527], [2.464, 3.59, 13.88], [9.265, 3.185, 16.009], [1.574, 6.68, 15.583], [9.379, 0.718, 12.461], [10.453, 8.705, 16.206], [8.385, 4.025, 13.288], [6.038, 4.641, 12.534]]}, "notes_on_the_results": {"known_limit": "Where our DFT code holds a lanthanide's 4f shell in the core, it uses pslibrary's PAW files with an added f projector. That projector was set by agreement with VASP, so a repeat in VASP isn't wholly independent. "}, "run_times": ["melt and quench of 2 cells with the learned potential PET-MAD, 64 runs (161 atoms): 2,192 to 5,043 s each on 4 vCPUs (AMD EPYC, Intel Xeon).", "r²SCAN relaxation in our DFT code, 128 runs (161 atoms): 113 to 1,314 s each on 16 vCPUs (AMD EPYC, Intel Xeon).", "HSE06 single point in our DFT code, 4 runs (161 atoms): 537 to 1,134 s each on 16 vCPUs (AMD EPYC, Intel Xeon)."]}